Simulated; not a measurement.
{"formula": "Sc2OsGa", "space_group": "P4/mmm", "property": "electric field gradients and quadrupole couplings", "method": {"name": "r²SCAN", "program": "dft", "known_error": "These runs use's own PAW data, which differ from the ground state's."}, "notes": ["The gradients are for atoms at rest. Vzz is the tensor's principal value of largest size. A coupling is the size of eQVzz/h, for the isotope's tabulated quadrupole moment Q (Stone, IAEA, INDC(NDS)-0833, 2021).", "Spin–orbit coupling is left out, which can move the gradients at and beside Os. In our tests it moved some heavy elements' by next to nothing, and Bi's in Bi₂Se₃ by over half.", "We haven't compared a gradient at Os with measurement, so the known error doesn't cover it."], "caution": "Some of these results are doubtful; see the notes after them.", "structure": {"cell": {"a": 3.297, "c": 6.465}, "sites": [["Sc", "2g", 0, 0, 0.2334], ["Os", "1c", 0.5, 0.5, 0], ["Ga", "1d", 0.5, 0.5, 0.5]], "relaxed_in": "r²SCAN", "starting_structure": "a calculated one from the Open Quantum Materials Database"}, "values": {"sites": {"Sc": {"Vzz_1e21_V_per_m2": 0.09, "asymmetry": 0.0, "isotope": "45Sc", "quadrupole_coupling_size_MHz": 0.484, "highest_NQR_line_MHz": 0.104}, "Os": {"Vzz_1e21_V_per_m2": 18.3, "asymmetry": 0.0, "Vzz_axis": "along c", "isotope": "189Os", "quadrupole_coupling_size_MHz": 380, "highest_NQR_line_MHz": 190}, "Ga": {"Vzz_1e21_V_per_m2": -0.44, "asymmetry": 0.0, "isotope": "69Ga", "quadrupole_coupling_size_MHz": 1.8, "highest_NQR_line_MHz": 0.902}}}, "ground_state": {"method": "r²SCAN", "program": "dft", "energy_above_hull_meV_per_atom": 0, "magnetic_order": "none"}, "notes_on_the_results": {"notes": ["By Löwdin's projections in the DFT code, Os's d orbitals hold 7.17 electrons, and dxy + dx²−y² − (dxz + dyz)/2 − dz² is +0.01, with z along the axis of Vzz. These counts move charge from anions to cations, so they compare only between sites with like neighbours, and to about 0.03 electron. A positive imbalance makes Vzz more positive, but uneven p orbitals, which aren't counted, often outweigh it.", "At Sc and Ga, a coarser mesh of k-points may change the gradient by up to a quarter, or by 0.04 × 10²¹ V/m² where it is small."]}, "run_times": {"this_property": ["r²SCAN single point with electric field gradients (4 atoms, 13,824 k-points): 85 s on 4 vCPUs (Intel Xeon).", "r²SCAN single point with electric field gradients on a coarser k-mesh as a check (4 atoms, 5,776 k-points): 52 s on 4 vCPUs (Intel Xeon).", "r²SCAN single point (4 atoms, 2,800 k-points): 30 s on 4 vCPUs (Intel Xeon).", "Together these used 11 vCPU-minutes."]}}